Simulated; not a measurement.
{"material": "amorphous Si₆₇H₂₃N₁₀ at 2.330 g/cm³", "nominal_atomic_percent": {"H": 23.0, "N": 10.0, "Si": 67.0}, "how_its_cells_were_made": "Learned potentials (NEPs) cooled 6 melts of about 120 atoms (starting temperature 2700 to 3100 K) at 5.8 to 25 K/ps, at the stated density. Of several coolings of each, the amorphous one of lowest energy was annealed by the learned potential PET-MAD. The amorphous ones were 6 from NEP89. VASP, in r²SCAN+rVV10 without spin, then relaxed each glass's atoms at 0 K. Springs hindered gas molecules from forming while it was hot. The density is an input. So fast a quench leaves far more dangling bonds than a real film has, and the composition may really crystallise or unmix.", "cell": "Number 5 of 6. One cell's values scatter about the glass's.", "atoms_in_the_cell": {"H": 28, "N": 12, "Si": 81}, "structure": {"method": "A learned potential's quench, last relaxed in r²SCAN+rVV10 by our DFT code.", "cubic_cell_side_angstrom": 12.076, "positions_angstrom": {"H": [[9.31, 10.51, 6.09], [7.44, 9.82, 7.85], [5.89, 6.11, 11.67], [6.15, 9.39, 6.89], [1.03, 10.26, 5.21], [10.32, 9.95, 0.93], [7.26, 11.55, 8.97], [9.36, 9.43, 8.17], [2.92, 6.04, 4.25], [9.56, 7.24, 8.3], [3.54, 9.66, 10.05], [6.59, 7.22, 9.66], [10.22, 0.07, 6.39], [3.87, 2.59, 0.25], [6.34, 7.28, 4.09], [8.05, 10.4, 1.53], [10.33, 11.63, 4.92], [7.75, 11.02, 11.6], [5.98, 10.62, 0.17], [6.73, 9.16, 11.1], [5.72, 10.2, 9.24], [4.68, 8.86, 7.66], [6.3, 4.88, 1.77], [10.41, 5.35, 7.25], [11.68, 8.79, 5.7], [1.84, 1.57, 8.06], [9.78, 8.37, 0.15], [9.08, 1.45, 5.15]], "N": [[6.14, 8.82, 2.04], [11.6, 11.07, 2.86], [4.29, 8.25, 11.96], [7.17, 11.75, 5.01], [5.38, 9.76, 4.56], [8.0, 9.25, 4.21], [4.59, 6.59, 2.39], [6.46, 6.76, 0.17], [4.35, 0.39, 4.66], [9.03, 0.33, 2.86], [5.89, 11.6, 2.53], [7.15, 9.54, 6.92]], "Si": [[4.14, 5.13, 10.32], [0.36, 2.51, 0.19], [1.41, 7.62, 10.32], [5.23, 7.67, 1.19], [8.92, 1.19, 1.34], [8.85, 6.24, 2.82], [5.66, 11.44, 4.24], [2.2, 9.63, 5.89], [8.06, 0.92, 4.21], [3.74, 7.41, 10.43], [1.43, 4.57, 0.42], [8.51, 4.56, 4.48], [11.69, 2.86, 6.77], [9.51, 3.73, 10.07], [2.69, 4.07, 8.82], [1.07, 11.15, 8.84], [9.67, 6.62, 6.95], [6.47, 8.71, 3.74], [5.58, 1.97, 9.57], [2.53, 9.59, 2.56], [3.32, 9.67, 0.38], [3.65, 12.0, 0.17], [7.57, 0.81, 9.57], [5.01, 3.55, 3.99], [3.67, 4.07, 0.25], [10.91, 9.6, 2.25], [0.46, 8.87, 8.63], [1.79, 2.06, 6.06], [7.15, 2.92, 3.45], [9.51, 7.7, 10.92], [0.44, 5.55, 10.53], [7.99, 2.02, 7.66], [10.46, 5.24, 1.44], [10.31, 5.59, 11.21], [0.69, 8.2, 2.06], [3.88, 1.63, 3.46], [7.92, 4.25, 8.33], [5.62, 2.05, 7.22], [11.51, 2.32, 3.48], [3.84, 0.66, 10.13], [7.54, 5.58, 1.04], [10.55, 2.87, 1.46], [7.65, 5.65, 6.43], [3.84, 0.81, 6.3], [10.14, 1.26, 7.24], [0.51, 5.88, 2.17], [2.05, 1.98, 9.52], [2.77, 4.11, 6.51], [0.01, 5.82, 4.49], [10.83, 7.67, 5.24], [7.69, 3.79, 11.64], [1.16, 9.03, 12.05], [11.29, 0.5, 9.04], [1.16, 5.72, 6.48], [8.73, 0.03, 11.42], [4.98, 4.06, 6.2], [4.11, 7.52, 7.99], [1.88, 7.77, 7.14], [1.45, 0.51, 0.64], [6.93, 2.3, 1.19], [9.4, 8.43, 3.6], [1.59, 1.53, 3.78], [10.3, 9.13, 9.27], [5.37, 6.31, 6.29], [10.59, 0.16, 3.61], [4.18, 6.83, 4.15], [7.94, 10.3, 5.61], [0.6, 11.07, 11.21], [6.59, 10.4, 1.5], [2.98, 11.1, 7.46], [10.51, 11.06, 10.52], [7.22, 7.79, 10.89], [11.81, 2.52, 10.07], [4.72, 4.89, 2.13], [3.78, 9.09, 4.39], [6.19, 4.17, 9.91], [5.13, 0.84, 1.66], [4.31, 10.65, 9.23], [0.34, 4.39, 8.49], [10.78, 3.96, 4.94], [1.2, 11.54, 2.7]]}}, "density": {"method": "It's an input.", "g_per_cm3": 2.33}, "pressure": {"method": "The static pressure at that density, in r²SCAN+rVV10 by our DFT code.", "known_error": "It was within 1.5 GPa of VASP's in 19 films. It depends on the quench, and isn't a prediction of a deposited film's stress.", "gpa": 5.3}, "thermal_conductivity": {"method": "Calculated by the harmonic theory of Allen and Feldman, in r²SCAN+rVV10 without spin, by our plane-wave PAW DFT code. That relaxed the cell's atoms again at its volume, to 0.003 eV/Å, and found its force constants by perturbation theory, at 500 eV and the k-point (¼, ¼, ¼). They were interpolated to 4×4×4 wavevectors. The long-ranged forces of the Born charges are left out in this cell, where the filled and empty levels at that k-point, which may be a defect's, lie within 0.5 eV, and the levels there are smeared by 0.05 eV. A mode's diffusivity sums its couplings to the others by the heat flux, and we gave that sum's delta function a Gaussian's standard deviation of 1.2 meV, which is four spacings of the lower half of the modes. The modes have Bose–Einstein statistics, and the structure is frozen at every temperature. Anharmonicity, the long free paths of sound waves, any electrons' heat and a film's interfaces are left out.", "known_error": "It failed its check, and can read far too low. For 17 films of silicon nitride, silicon and carbon at room temperature, it gave a median 0.7 of the measured value, and 0.4 to 1.0 for eight in ten. It told them apart no better than one constant does. Hydrogenated silicon came out at a third of the measured value, and a bulk diamond-like carbon at under a tenth. Three carbon films read 0.8 to 1.5 at room temperature, and 0.4 to 0.9 at 100 K.", "at_300_k_w_per_m_k": 0.633, "along_x_y_and_z_at_300_k_w_per_m_k": [0.619, 0.667, 0.614], "by_temperature_w_per_m_k": {"100 K": 0.371, "150 K": 0.488, "200 K": 0.56, "250 K": 0.604, "300 K": 0.633, "400 K": 0.667, "500 K": 0.684, "600 K": 0.695}}, "run_times": ["r²SCAN+rVV10 relaxation, perturbation theory and Allen–Feldman sums in our DFT code (121 atoms): 1,435 s on 16 vCPUs (AMD EPYC)."]}